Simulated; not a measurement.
{"formula": "BiSbO4", "space_group": "C2/c", "property": "point defect", "of": {"defect": "Cr on Sb's site"}, "method": {"name": "r²SCAN supercell at one k-point, searched from several starting structures in PBEsol, relaxed in VASP, given its energies by single points in our DFT code, corrected for its size, and set against HSE06's band edges", "program": "VASP 6.6.1 for the supercells' structures, with our DFT code for their energies, our DFT code for the band edges and the permittivity, and pydefect 0.10.1 for the correction", "known_error": "Twenty-nine levels of Ti to Cu, nearly all in tetrahedral semiconductors, were 0.2 eV from measured ones on average, but both in gaps of over 3.5 eV were 0.8 too high; formation energies were 0.5 eV off for Schottky and Frenkel pairs, nearly all in halides, and a like calculation of neutral oxygen vacancies was 0.8 eV off. All those tests but the oxygen vacancies' had VASP's energies for the supercells, and not our DFT code's. The cells weren't relaxed again in our DFT code, which would usually change the energies only slightly. A capture's relaxation and emission peak are more sensitive to that."}, "notes": ["Charges from +2 to −3 were calculated, in a supercell of 60 atoms whose images lie 9.5 Å apart. There, at one mean-value k-point, away from Γ, VASP relaxed 28 defect structures with PBEsol, and then, with r²SCAN, the best at each charge that the defect held. A relaxation stops, often at its first step in the second functional, once it is predicted to gain under 4 meV more in the first or 8 meV in the second, and that gain is counted. One that runs out of steps may have up to 50 meV left. The size correction (after Kumagai and Oba) uses a static permittivity of 15 to 25 by axis.", "Where Cr has a partly filled d or f shell, its levels are less sure, since r²SCAN misplaces such a shell.", "Only the nearest neighbours are listed, so longer bonds may be left out. In such a compound of Bi, HSE06's gap may be too wide as well as too narrow, and the levels' depths err with it. The edges' error also passes into the formation energies of charged states, and of those with a shallow or localised carrier.", "The remaining notes are on the crystal's structure and ground state.", "With spin–orbit coupling a gap in r²SCAN is usually too narrow, so it needn't be nearer the real one than the gap without."], "caution": "Some of these results are doubtful; see the notes after them.", "values": {"host_band_gap_eV": 4.29, "stable_charges": [2, 1, 0, -1, -2], "transition_levels": [{"charges": "+2/+1", "above_valence_band_eV": 0.87, "below_conduction_band_eV": 3.43}, {"charges": "+1/0", "above_valence_band_eV": 1.41, "below_conduction_band_eV": 2.88}, {"charges": "0/-1", "above_valence_band_eV": 1.77, "below_conduction_band_eV": 2.52}, {"charges": "-1/-2", "above_valence_band_eV": 2.39, "below_conduction_band_eV": 1.9}], "formation_energy_with_fermi_level_at_valence_band_top_eV": {"+2": -0.47, "+1": 0.4, "0": 1.81, "-1": 3.58, "-2": 5.98}, "formation_energy_with_fermi_level_in_mid_gap_eV": 1.44, "growth_for_these_energies": {"favours_the_defect": "most", "chemical_potentials_from_elements_at_0_K_eV": {"Cr": -4.44, "Sb": -2.95}, "in_equilibrium_with": ["O₂ gas at 1000 K and 1 bar", "solid Cr₂O₃ from the Materials Project", "solid Bi₆Cr₂O₁₅ from the Materials Project"]}, "unpaired_electrons": {"+2": 1, "+1": 0, "0": 1, "-1": 2, "-2": 3}, "capture_of_a_carrier": {"charge_before": -2, "captures": "hole", "zero_phonon_line_eV": 2.39, "relaxation_energy_eV": 0.67, "mean_phonon_energy_meV": 68, "huang_rhys_factor": null, "classical_barrier_to_nonradiative_capture_eV": null, "emission_peak_if_radiative_eV": 1.72, "emission_width_at_300_K_eV": 0.54}}, "structure": {"cell": {"a": 12.056, "b": 4.917, "c": 5.507, "beta": 104.96}, "sites": [["Bi", "4e", 0, 0.2379, 0.25], ["Sb", "4c", 0.25, 0.25, 0], ["O", "8f", 0.0963, 0.0921, 0.9614], ["O", "8f", 0.1879, 0.4599, 0.6828]], "relaxed_in": "r²SCAN", "starting_structure": "a measured one from the Crystallography Open Database"}, "ground_state": {"method": "r²SCAN", "program": "our DFT code", "energy_above_hull_meV_per_atom": 0, "magnetic_order": "none"}, "notes_on_the_results": {"notes": ["Aligned by the mean electrostatic potential, HSE06's valence-band top lies 0.77 eV below r²SCAN's, and its conduction-band bottom 0.23 eV above r²SCAN's, whose gap is 3.29 eV with the supercell's settings. These values leave out spin–orbit coupling, which narrows the ground state's gap by 0.19 eV. Unless it is said below, a deep level stays put while those edges move, so its depth changes by that edge's shift.", "The formation energies and levels are from single points in our DFT code with r²SCAN, at the same k-point, on the structures that VASP relaxed: the perfect cell's and the defect's at charges of +2, +1, 0, −1, −2 and −3. The elements' energies are our DFT code's too, as the chemical potentials are. The structures, the spins, the orbitals that decide which states count and the relaxation that follows a capture are VASP's. So are r²SCAN's own gap and band edges above, and the energy by which the perfect crystal traps a carrier, which therefore compares only roughly with the energies here.", "At a charge of +1, it has 6 O at 1.80 to 1.90 Å, where Sb had 6 O at 1.97 to 2.00 Å. At a charge of 0, with one unpaired electron and 80% of the atoms' spin on one Cr, it has 6 O at 1.85 to 1.93 Å, where Sb had 6 O at 1.97 to 2.00 Å. At a charge of +2, with one unpaired electron and 77% of the atoms' spin on two O, it has 6 O at 1.72 to 2.06 Å, where Sb had 6 O at 1.97 to 2.00 Å. At a charge of −1, with two unpaired electrons and 87% of the atoms' spin on one Cr, it has 6 O at 1.93 Å, where Sb had 6 O at 1.97 to 2.00 Å. At a charge of −2, with three unpaired electrons and 96% of the atoms' spin on one Cr, it has 6 O at 1.95 to 2.02 Å, where Sb had 6 O at 1.97 to 2.00 Å.", "At a charge of −2 the defect can capture a hole from the valence-band top, which frees 2.39 eV. The atoms then move, by 2.8 amu^½ Å in mass-weighted distance, and give 0.67 eV to phonons, so the emission peaks at 1.72 eV. Of that relaxation, 0.25 eV is the correction for the cell's size, mostly for the ions' polarisation beyond it. The motion and its forces are only those within the cell. By the forces that set off that motion, the phonons' mean energy is 68 meV. That makes the band 0.50 eV wide at half its height in the cold, and 0.54 eV at 300 K. The classical barrier to capture and the Huang–Rhys factor are too sensitive to the small forces that were left on the initial structure to be given. Any error in HSE06's gap passes into these energies. Stiff modes rule the phonons' mean energy, so a Huang–Rhys factor made from it would be a lower bound. This isn't the light of a transition within Cr's own d or f shells, which wasn't calculated. The hole is taken from its band's edge, though by this method it first traps itself in this crystal, by 0.43 eV, which would lower the zero-phonon line by as much. In our tests in GaN, this method's emission peaks were 0.15 to 0.9 eV too low.", "With the Fermi level at the valence-band top, the formation energy is 13.41 eV at a charge of −3. By these runs that charge is never stable, and in a larger cell the defect may not keep it.", "O₂ is taken as no richer than at 1000 K and 1 bar, and all else is at 0 K. With the Fermi level less than 0.23 eV above the valence-band top, or less than 1.31 eV below the conduction-band bottom, its energy is below zero, so it would form until it had pushed the Fermi level back.", "The remaining notes are on the crystal's structure and ground state.", "Without spin–orbit coupling, a wide gap in r²SCAN of an oxide of Bi is typically within about 10% of the measured edge of absorption."]}, "run_times": {"this_property": ["Our DFT code, r²SCAN single point, 8 runs: from 7 s (12 atoms, 60 k-points) to 68 s (60 atoms, 1 k-point, spin-polarised, charged cell) on 4 vCPUs, summing to 6.5 min.", "Our DFT code, HSE06 single point with band energies (12 atoms, 48 k-points, bands at 1 k-point): 37 s on 16 vCPUs (AMD EPYC).", "Our DFT code, r²SCAN single point with band energies (12 atoms, 120 k-points, bands at 4 k-points): 11 s on 4 vCPUs (AMD EPYC).", "Our DFT code, r²SCAN DFPT Γ-point phonons, permittivity and Born charges with their ground state (12 atoms, 60 k-points, further k-points of its own for the field's response): 15 s on 16 vCPUs (AMD EPYC).", "pydefect, finite-size charge corrections, 34 runs: 2 to 3 s each on 4 vCPUs, summing to 80 s.", "Its runs, timed or not, include those on the perfect crystal, and any on an element, but not those behind its hull of competing phases."]}}